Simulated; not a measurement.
{"formula": "V2Co9Ni", "space_group": "P4/mmm", "property": "electric field gradients and quadrupole couplings", "method": {"name": "r²SCAN", "program": "our DFT code", "known_error": "In our tests on 74 crystals, none a known magnet or with a U, 83 quadrupole couplings lay typically 10% from the measured ones, but small ones can be far off, and in four salts with nearly degenerate d orbitals Fe's Mössbauer splittings were mostly 1.6 to 3 times too large."}, "notes": ["The gradients are for atoms at rest. Vzz is the tensor's principal value of largest size. A coupling is the size of eQVzz/h, for the isotope's tabulated quadrupole moment Q (Stone, IAEA, INDC(NDS)-0833, 2021). A site's number counts its element's sites in the structure's order.", "The gradient at Ni is less sure than the known error says. In our repeats of gradients over 0.3 × 10²¹ V/m² that passed our other checks, our DFT code's and VASP's sizes differed by over a quarter at 17 of 48 sites of Ni and 12 of 44 of Ir, against 4% of all others.", "The gradients are those of the magnetic state, whose order, uneven filling of the orbitals or slight distortion can give a site a gradient or an asymmetry that the structure's symmetry forbids. Where it makes a site's atoms differ, the largest is given. An NQR line leaves out the hyperfine field of that order, which would split it.", "The remaining notes are on the crystal's structure and ground state.", "r²SCAN puts the magnetic metals Cr, Fe and Co too low in energy beside many of their compounds, so one that has been made can seem unstable, most of all where that element is among its competing phases.", "r²SCAN can give a metal moments that are too large, or that the real one lacks, and can choose the wrong order."], "caution": "Some of these results are doubtful; see the notes after them.", "values": {"sites": {"V": {"Vzz_1e21_V_per_m2": -0.38, "asymmetry": 0.0, "Vzz_axis": "along c", "isotope": "51V", "quadrupole_coupling_size_MHz": 0.472, "highest_NQR_line_MHz": 0.101}, "Co1": {"Vzz_1e21_V_per_m2": 0.63, "asymmetry": 0.0, "isotope": "59Co", "quadrupole_coupling_size_MHz": 6.35, "highest_NQR_line_MHz": 1.36}, "Co2": {"Vzz_1e21_V_per_m2": 1.05, "asymmetry": 0.38, "isotope": "59Co", "quadrupole_coupling_size_MHz": 10.7, "highest_NQR_line_MHz": 2.26}, "Co3": {"Vzz_1e21_V_per_m2": -3.1, "asymmetry": 0.0, "isotope": "59Co", "quadrupole_coupling_size_MHz": 31.5, "highest_NQR_line_MHz": 6.74}, "Co4": {"Vzz_1e21_V_per_m2": 0.75, "asymmetry": 0.01, "isotope": "59Co", "quadrupole_coupling_size_MHz": 7.66, "highest_NQR_line_MHz": 1.64}, "Ni": {"Vzz_1e21_V_per_m2": -0.07, "asymmetry": 0.0, "isotope": "61Ni", "quadrupole_coupling_size_MHz": 0.259, "highest_NQR_line_MHz": 0.129}}}, "structure": {"cell": {"a": 3.505, "c": 10.6}, "sites": [["V", "2g", 0, 0, 0.3355], ["Co", "1c", 0.5, 0.5, 0], ["Co", "2e", 0, 0.5, 0.5], ["Co", "2h", 0.5, 0.5, 0.3329], ["Co", "4i", 0, 0.5, 0.162], ["Ni", "1a", 0, 0, 0]], "relaxed_in": "r²SCAN", "starting_structure": "a calculated one from the Alexandria database"}, "ground_state": {"method": "r²SCAN", "program": "our DFT code", "energy_above_hull_meV_per_atom": 64, "magnetic_order": "ferrimagnetic"}, "notes_on_the_results": {"notes": ["At V, a coarser mesh of k-points changes the gradient by 8%.", "By Löwdin's projections, V's d orbitals hold 3.95 electrons, and dxy + dx²−y² − (dxz + dyz)/2 − dz² is 0.00, with z along the axis of Vzz. These counts move charge from anions to cations, so they compare only between sites with like neighbours, and to about 0.03 electron. A positive imbalance makes Vzz more positive, but uneven p orbitals, which aren't counted, often outweigh it.", "At Co1, Co2, Co3, Co4 and Ni, a coarser mesh of k-points may change the gradient by up to a quarter, or by 0.04 × 10²¹ V/m² where it is small."]}, "run_times": {"this_property": ["Our DFT code, r²SCAN single point with electric field gradients, 2 runs (12 atoms, spin-polarised): 42 s (726 k-points) and 55 s (1,352 k-points) on 16 vCPUs (AMD EPYC).", "Our DFT code, r²SCAN single point (12 atoms, 726 k-points, spin-polarised): 65 s on 16 vCPUs (Intel Xeon).", "Together these used 43 vCPU-minutes."]}}